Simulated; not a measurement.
{"formula": "SrSO4", "space_group": "Pnma", "property": "point defect", "of": {"defect": "Ba on Sr's site"}, "method": {"name": "DD-RSH-CAM supercell at one k-point, with the atoms held where r²SCAN left them after a search in PBEsol, and corrected for its size", "program": "VASP 6.6.1, with our DFT code for the band gap and the permittivities, and pydefect 0.10.1 for the correction"}, "notes": ["Charges from +2 to −2 were calculated, in a supercell of 96 atoms whose images lie 10.8 Å apart. There, at one mean-value k-point, away from Γ, VASP relaxed 17 defect structures with PBEsol, and then, with r²SCAN, the best at each charge that the defect held. A relaxation stops, often at its first step in the second functional, once it is predicted to gain under 4 meV more in the first or 8 meV in the second, and that gain is counted. One that runs out of steps may have up to 50 meV left. The size correction (after Kumagai and Oba) uses a static permittivity of 8 to 38 by axis.", "VASP then ran DD-RSH-CAM on four of the defect's structures and on the perfect cell, with the atoms held. Those are the states that were stable in r²SCAN or might become so, and the hybrid hasn't tested any other charge. The valence-band top is the perfect cell's highest level, moved by r²SCAN's step from its k-point to the true top, and the gap of 10.7 eV is DD-RSH-CAM's by our DFT code. DD-RSH-CAM's share of exact exchange falls from 100% at short range to 37% at long range, which is the inverse of the crystal's electronic permittivity, and is half way between at 0.3 Å.", "An electron that might trap itself beside it wasn't sought. This Ba has its usual valence at a charge of 0, so at −2 the last electrons may be trapped on the host's atoms beside it. Only the nearest neighbours are listed, so longer bonds may be left out.", "The remaining notes are on the crystal's structure and ground state.", "The gap in r²SCAN is typically 20 to 30% too narrow, by our tests."], "caution": "Some of these results are doubtful; see the notes after them.", "structure": {"cell": {"a": 8.361, "b": 5.353, "c": 6.883}, "sites": [["Sr", "4c", 0.1838, 0.25, 0.1572], ["S", "4c", 0.0629, 0.25, 0.6842], ["O", "4c", 0.1952, 0.25, 0.542], ["O", "4c", 0.4057, 0.25, 0.9095], ["O", "8d", 0.0781, 0.0249, 0.8104]], "relaxed_in": "r²SCAN", "starting_structure": "a measured one from the Crystallography Open Database"}, "values": {"host_band_gap_eV": 10.68, "stable_charges": null, "transition_levels": [{"charges": "+1/0", "above_valence_band_eV": null, "below_conduction_band_eV": null}, {"charges": "0/-2", "above_valence_band_eV": 8.47, "below_conduction_band_eV": 2.21}]}, "ground_state": {"method": "r²SCAN", "program": "our DFT code", "energy_above_hull_meV_per_atom": 0, "magnetic_order": "none"}, "notes_on_the_results": {"notes": ["The study in r²SCAN has these doubts. A hole traps itself beside it by 1.11 eV, and in the perfect crystal by 1.08 eV, so the defect hardly binds it, and the energy and levels at a charge of +1 aren't counted. The hybrid ran only on its structures, so a level beside a charge of +1 isn't settled here either.", "As the Fermi level rises through the gap, the defect's charge seems to go from +1 to 0, then −2. (+1/0) isn't settled, and came out 1.69 eV above the valence-band top and 8.98 eV below the conduction-band bottom. (0/−2) lies 8.47 eV above the valence-band top and 2.21 eV below the conduction-band bottom. It takes more than one electron at once (negative U), and there the charge −1 lies 1.28 eV higher.", "Counting from the valence-band top, the study from r²SCAN's energies, in HSE06's gap of 8.1 eV, has (+1/0) at 1.11 eV; (0/−2) at 6.33 eV. That puts (+1/0) 6.99 eV and (0/−2) 1.77 eV below HSE06's conduction-band bottom. That study's energy at a charge of +1 isn't plain r²SCAN's, whose self-interaction tends to spread a carrier. The trapped hole's energy is taken from its orbital, as calculated in the same structure without that carrier. Not all of that study's levels are settled.", "At a charge of 0, it has 12 O at 2.70 to 3.21 Å, where Sr had 11 O at 2.52 to 3.28 Å. At a charge of +1, with one unpaired electron and 64% of the atoms' spin on one O, it has 12 O at 2.72 to 3.14 Å, where Sr had 11 O at 2.52 to 3.28 Å. At a charge of −2, it has 7 O at 2.49 to 3.03 Å, where Sr had 10 O at 2.52 to 2.97 Å (of which 4 O are now 3.10 to 3.97 Å away), and lies 0.4 Å off the site, and one O atom has moved 1.1 Å away from the defect's site.", "At a charge of −2, DD-RSH-CAM leaves a force of 2.6 eV/Å, net of any in the perfect cell, on an atom, so that state might gain up to some tenths of an eV by relaxing. With self-interaction taken out, the study in r²SCAN traps a hole 1.11 eV from the valence-band top, at a charge of +1. Methods can differ by half an eV or more on such a carrier, even on one structure.", "In the study in r²SCAN, the last electron at a charge of −2 is bound hardly more deeply, if at all, than one that traps itself in the perfect crystal, which gains 1.93 eV with its self-interaction avoided. So it may belong or pass to the host, and that charge may not be stable. In our tests on nine oxides of Zn, Cd or main-group metals, DD-RSH-CAM's gap was always wider than the measured one, by 0.7 eV on average. So this gap may be too wide, and levels may lie nearer one edge or both than is given.", "Another form of this crystal is 2 meV per atom lower, so this one may be unstable to a distortion that this supercell can't hold."], "on_the_method": {"known_error": "This sort of defect wasn't checked systematically, but donors' levels deeper than 0.1 eV were 0.4 eV from measured ones on average, and anion vacancies' 0.2 eV."}}, "run_times": {"this_property": ["Our DFT code, r²SCAN DFPT permittivity and Born charges with their ground state (24 atoms, 36 k-points, further k-points of its own for the field's response): 15 s on 16 vCPUs (AMD EPYC).", "Our DFT code, RPA@r²SCAN dielectric matrix at one q-point with its ground state (24 atoms, 2 k-points, 1,285 empty bands, 150 eV screening cutoff): 31 s on 16 vCPUs (AMD EPYC).", "Our DFT code, DD-RSH-CAM single point (24 atoms, 24 k-points): 75 s on 16 vCPUs (Intel Xeon).", "Our DFT code, DD-RSH-CAM's screened stand-in single point with band energies (24 atoms, 24 k-points, bands at 3 k-points): 69 s on 16 vCPUs (AMD EPYC).", "Our DFT code, r²SCAN single point (24 atoms, 36 k-points): 10 s on 4 vCPUs (AMD EPYC).", "Our DFT code, HSE06 single point with band energies (24 atoms, 24 k-points, bands at 3 k-points): 70 s on 16 vCPUs (AMD EPYC).", "Our DFT code, r²SCAN single point with band energies (24 atoms, 90 k-points, bands at 4 k-points): 19 s on 4 vCPUs (AMD EPYC).", "Our DFT code, r²SCAN DFPT Γ-point phonons, permittivity and Born charges with their ground state (24 atoms, 36 k-points, further k-points of its own for the field's response): 47 s on 16 vCPUs (AMD EPYC).", "pydefect, finite-size charge corrections, 25 runs: 2 to 6 s each on 4 vCPUs (AMD EPYC), summing to 76 s.", "Its runs, timed or not, include those on the perfect crystal, and the semilocal search for the defect's structures."]}}